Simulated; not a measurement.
{"material": "amorphous SiO₂/largely crystalline HfO₂ with an oxide layer of 75% Ag and 25% B", "family": "dipole layers between amorphous silica and largely crystalline hafnia", "design": {"dopant": "B", "codopant": "Ag", "share": 75}, "added_cations_1e14_per_cm2": {"Ag": 5.44, "B": 1.81}, "method": "Learned potentials made this structure. NEP89 quenched the two films, and PET-MAD relaxed them, and then, with every mass set to 25 u, melted the middle of the stack at 5000 K, held it at 3200 K for 4.5 ps, cooled it to 1400 K in 9 ps and then to 100 K, and relaxed it. r²SCAN at 500 eV (PAW, Γ point, dipole correction) then relaxed it for up to 12 steps, towards 0.12 eV/Å. Atoms tagged 0 stayed where the potentials put them, and those tagged 2 moved as one body. The undoped stacks' and crystalline oxides' values were calculated beforehand in the DFT code, with the same PAW files. A threshold shift is the vacuum step of a blank, which is the same stack with a layer of HfO₂, less this stack's.", "check_against_measurements": "This method missed its check: for six elements, differences between mean shifts were 0.32 V off, where 0.25 was allowed and predicting no change gives 0.44. That supports a large change's direction, and not its size. The other quantities are unchecked. No measured shift was compared for Ag. No measured shift was compared for B.", "limits": "There is no silicon channel, gate metal or fixed charge, and the layer was put at the interface by hand. The potentials have no explicit long-range electrostatics. PET-MAD's energies favour large dipoles more than r²SCAN's do, so it probably exaggerates differences between layers. The slab's free faces can set its gap. The melt's height is fixed by an assumed volume for each oxide, which the added thickness mostly repeats.", "note": "This is one small glass. Its step scatters from glass to glass by 0.6 to 1.2 V, depending on the layer, so only the mean of many is a prediction. A state's shares are as the DFT code divides it among the atoms, and another division would give other shares.", "zero_of_the_shifts": "The blank only adds HfO₂ to HfO₂, which should shift nothing, yet its vacuum step lies 0.26 ± 0.05 V from that of the stack with no layer, for an unknown cause. So the zero of these shifts is unsure by about that much, and those from the blank were mostly more negative than the measured ones.", "threshold_shift_of_all_cells_V": {"mean": -0.777, "standard_error": 0.094, "cells": 124, "mean_from_the_stack_with_no_layer": -0.51}, "r2SCAN": {"vacuum_step_hafnia_less_silica_eV": -1.659, "slab_gap_eV": 2.375, "highest_filled_state_shares": {"O": 0.57, "Si": 0.02, "Hf": 0.0, "Ag": 0.4, "B": 0.0}, "lowest_empty_state_shares": {"O": 0.41, "Si": 0.04, "Hf": 0.02, "Ag": 0.53, "B": 0.01}, "threshold_shift_V": 0.321, "largest_force_left_eV_per_angstrom": 0.068, "dopants": {"Ag": {"effective_coordination_number": 2.31, "oxygen_bond_angstrom": 2.215, "share_of_its_oxygens_on_Si": 0.82, "share_of_its_oxygens_on_Hf": 0.45}, "B": {"effective_coordination_number": 2.98, "oxygen_bond_angstrom": 1.365, "share_of_its_oxygens_on_Si": 0.5, "share_of_its_oxygens_on_Hf": 0.5}}, "Si_O_Si_bridges": 40, "oxygens_on_one_Si": 16, "O_O_bonds": 0}, "structure_from_the_learned_potentials": {"cell_angstrom": [10.5, 10.5, 29.0], "elements": "O Si O O O O Si O O O Si O O O Si O O Si O Si O Si O O O Si O Si Si O Si Si O O O O Si O O O O O Si O O O O O Si Si Si Si O O O O O O O O Si O O Si Si Si O O Si O Si O Hf O O O Hf Hf Hf O O O Hf Hf O O O Hf Hf O O Hf O O O O Hf O O Hf Hf Hf O O O O O O Hf O Hf O O O O O Hf O Hf Hf O Hf O Hf O O O O O O Hf O Hf O O O O O Hf Hf O O O O O O O Ag B O O O Ag Ag Ag Ag B Ag", "tags": "10101111011001011011101010001011110111000010000100101010010000010110110022222221112212211212111112211222112221112121212121212121221122121211121111111111111111", "positions_angstrom": [[3.949, 1.359, 17.474], [9.276, 6.598, 9.055], [1.144, 9.438, 10.299], [2.996, 5.014, 5.338], [1.951, 1.838, 13.647], [9.557, 8.42, 11.727], [1.21, 3.142, 12.943], [0.277, 0.107, 12.47], [1.563, 6.036, 7.069], [8.767, 6.235, 10.536], [1.788, 0.313, 13.042], [9.256, 2.443, 7.623], [2.486, 1.594, 9.063], [5.246, 8.039, 17.834], [8.118, 1.306, 7.512], [9.261, 0.126, 10.283], [3.213, 6.643, 13.188], [5.619, 5.34, 8.609], [2.824, 0.264, 11.765], [2.744, 9.608, 10.584], [5.389, 5.633, 13.548], [3.418, 9.474, 7.592], [7.112, 0.942, 11.671], [8.483, 7.932, 8.537], [2.891, 8.678, 16.733], [4.455, 5.193, 6.041], [5.246, 6.572, 5.679], [1.819, 4.564, 6.406], [3.73, 7.549, 17.549], [4.248, 5.209, 7.699], [3.181, 4.901, 16.415], [1.795, 2.907, 9.804], [10.29, 3.368, 13.676], [8.741, 2.725, 10.684], [0.328, 7.123, 9.002], [7.507, 6.901, 12.668], [10.282, 9.757, 11.154], [1.925, 4.535, 13.453], [0.644, 3.569, 8.91], [4.739, 2.2, 7.755], [10.146, 8.079, 6.628], [4.772, 8.794, 7.017], [8.99, 6.925, 12.007], [6.522, 4.073, 8.09], [7.016, 1.912, 6.478], [3.622, 9.763, 9.195], [6.17, 6.789, 8.137], [4.465, 2.621, 19.947], [5.922, 2.996, 6.999], [5.887, 7.631, 6.764], [8.075, 1.295, 10.406], [8.675, 8.676, 7.111], [1.962, 9.858, 14.339], [8.685, 10.321, 7.16], [1.295, 2.812, 11.349], [0.257, 4.085, 6.303], [2.465, 3.141, 6.927], [9.922, 6.018, 12.902], [2.119, 8.528, 7.445], [7.323, 1.287, 8.926], [10.026, 3.853, 7.756], [3.101, 0.407, 6.859], [5.366, 3.873, 5.739], [3.848, 4.808, 10.787], [0.922, 7.451, 7.508], [6.495, 6.71, 13.943], [3.016, 6.185, 10.865], [9.201, 5.213, 8.156], [3.794, 5.078, 13.552], [5.338, 5.192, 10.192], [3.167, 1.871, 7.607], [7.318, 8.254, 6.274], [9.93, 2.547, 22.132], [8.575, 9.551, 23.593], [3.324, 6.047, 23.602], [8.575, 6.046, 23.594], [9.943, 6.046, 22.125], [7.273, 4.294, 23.232], [9.943, 9.548, 22.124], [0.56, 7.273, 14.983], [4.025, 4.115, 12.224], [4.691, 9.456, 20.107], [2.028, 7.797, 23.232], [7.28, 7.798, 23.224], [9.542, 4.93, 16.159], [8.516, 0.811, 21.642], [6.125, 2.549, 23.66], [7.195, 4.713, 19.817], [6.067, 8.137, 19.606], [3.267, 4.289, 21.651], [9.74, 2.078, 20.022], [2.02, 0.799, 23.24], [5.831, 6.141, 20.158], [3.09, 3.873, 9.77], [0.492, 7.706, 17.754], [8.528, 5.344, 18.449], [3.805, 0.637, 19.33], [0.872, 2.547, 23.662], [5.796, 4.295, 21.848], [5.573, 2.622, 17.894], [0.02, 5.663, 17.952], [4.69, 6.047, 22.13], [0.547, 4.295, 21.849], [6.135, 6.052, 23.652], [3.258, 8.387, 11.556], [2.082, 1.956, 19.528], [3.279, 7.799, 21.648], [5.794, 0.801, 21.848], [4.678, 2.548, 22.139], [9.549, 9.76, 15.954], [0.504, 0.734, 19.245], [1.576, 5.111, 16.308], [6.136, 9.546, 23.654], [7.531, 9.36, 19.655], [5.805, 7.799, 21.836], [6.856, 2.909, 16.357], [7.273, 0.8, 23.231], [7.101, 2.794, 19.499], [4.69, 9.549, 22.132], [0.271, 5.346, 14.567], [3.316, 2.55, 23.62], [1.243, 8.014, 19.669], [8.517, 4.288, 21.643], [2.714, 3.791, 19.546], [0.883, 6.051, 23.656], [1.014, 4.239, 18.779], [3.324, 9.55, 23.604], [5.993, 0.796, 18.703], [0.546, 0.802, 21.849], [3.265, 0.811, 21.653], [1.024, 8.82, 15.997], [2.901, 7.037, 18.87], [2.022, 4.294, 23.238], [8.567, 2.549, 23.611], [2.177, 9.883, 19.336], [0.557, 7.798, 21.839], [0.046, 6.361, 19.947], [8.53, 7.799, 21.638], [7.833, 0.838, 19.583], [7.542, 4.74, 16.606], [3.926, 6.319, 16.509], [0.882, 9.544, 23.655], [0.679, 0.273, 17.194], [6.134, 4.665, 18.063], [7.19, 6.163, 15.294], [9.026, 0.641, 17.942], [3.602, 3.976, 17.706], [8.55, 2.117, 13.061], [9.81, 0.104, 16.976], [6.005, 8.26, 14.204], [10.271, 9.529, 20.039], [3.797, 4.308, 15.022], [7.682, 9.105, 15.279], [7.292, 4.206, 11.229], [2.814, 1.575, 15.725], [3.973, 8.896, 14.515], [3.134, 7.081, 11.889], [6.507, 9.81, 12.768]]}, "structure_after_r2SCAN": {"cell_angstrom": [10.5, 10.5, 29.0], "elements": "O Si O O O O Si O O O Si O O O Si O O Si O Si O Si O O O Si O Si Si O Si Si O O O O Si O O O O O Si O O O O O Si Si Si Si O O O O O O O O Si O O Si Si Si O O Si O Si O Hf O O O Hf Hf Hf O O O Hf Hf O O O Hf Hf O O Hf O O O O Hf O O Hf Hf Hf O O O O O O Hf O Hf O O O O O Hf O Hf Hf O Hf O Hf O O O O O O Hf O Hf O O O O O Hf Hf O O O O O O O Ag B O O O Ag Ag Ag Ag B Ag", "tags": "10101111011001011011101010001011110111000010000100101010010000010110110022222221112212211212111112211222112221112121212121212121221122121211121111111111111111", "positions_angstrom": [[4.411, 1.736, 17.312], [9.276, 6.598, 9.055], [1.15, 9.592, 10.224], [2.996, 5.014, 5.338], [2.062, 1.983, 13.608], [9.617, 8.581, 11.624], [1.314, 3.295, 12.933], [0.368, 0.246, 12.44], [1.563, 6.036, 7.069], [8.835, 6.276, 10.559], [1.894, 0.486, 12.95], [9.256, 2.443, 7.623], [2.486, 1.594, 9.063], [5.672, 8.455, 17.638], [8.118, 1.306, 7.512], [9.324, 0.347, 10.28], [3.371, 6.754, 13.174], [5.619, 5.34, 8.609], [2.898, 0.399, 11.662], [2.736, 9.693, 10.553], [5.621, 5.842, 13.474], [3.418, 9.474, 7.592], [7.186, 1.125, 11.706], [8.483, 7.932, 8.537], [3.264, 8.947, 16.496], [4.455, 5.193, 6.041], [5.246, 6.572, 5.679], [1.819, 4.564, 6.406], [4.176, 7.902, 17.331], [4.248, 5.209, 7.699], [3.58, 5.255, 16.329], [1.817, 2.934, 9.798], [10.422, 3.592, 13.675], [8.67, 2.933, 10.576], [0.328, 7.123, 9.002], [7.677, 7.117, 12.634], [10.329, 9.935, 11.115], [2.119, 4.646, 13.406], [0.644, 3.569, 8.91], [4.739, 2.2, 7.755], [10.146, 8.079, 6.628], [4.772, 8.794, 7.017], [9.137, 7.075, 11.957], [6.522, 4.073, 8.09], [7.016, 1.912, 6.478], [3.622, 9.763, 9.195], [6.17, 6.789, 8.137], [4.964, 3.02, 19.799], [5.922, 2.996, 6.999], [5.887, 7.631, 6.764], [8.085, 1.454, 10.392], [8.675, 8.676, 7.111], [2.198, 10.01, 14.189], [8.685, 10.321, 7.16], [1.322, 2.9, 11.348], [0.257, 4.085, 6.303], [2.465, 3.141, 6.927], [10.15, 6.248, 12.847], [2.119, 8.528, 7.445], [7.323, 1.287, 8.926], [10.026, 3.853, 7.756], [3.101, 0.407, 6.859], [5.366, 3.873, 5.739], [3.887, 4.857, 10.782], [0.922, 7.451, 7.508], [6.713, 6.925, 13.92], [3.042, 6.228, 10.878], [9.201, 5.213, 8.156], [4.054, 5.238, 13.502], [5.358, 5.26, 10.182], [3.167, 1.871, 7.607], [7.318, 8.254, 6.274], [10.483, 2.961, 21.972], [9.128, 9.965, 23.432], [3.877, 6.46, 23.442], [9.128, 6.46, 23.434], [10.496, 6.46, 21.965], [7.826, 4.708, 23.071], [10.496, 9.962, 21.964], [0.735, 7.554, 14.932], [4.23, 4.222, 12.217], [5.195, 9.848, 19.956], [2.581, 8.21, 23.072], [7.833, 8.211, 23.064], [9.987, 5.164, 16.112], [9.069, 1.225, 21.482], [6.678, 2.963, 23.5], [7.653, 5.086, 19.686], [6.532, 8.529, 19.401], [3.82, 4.703, 21.491], [10.278, 2.476, 19.858], [2.573, 1.213, 23.079], [6.29, 6.546, 19.992], [3.124, 3.893, 9.794], [0.91, 8.072, 17.67], [8.971, 5.757, 18.345], [4.295, 1.017, 19.179], [1.425, 2.961, 23.502], [6.348, 4.708, 21.687], [6.026, 2.975, 17.758], [0.466, 6.026, 17.857], [5.243, 6.461, 21.97], [1.1, 4.708, 21.689], [6.688, 6.466, 23.492], [3.159, 8.463, 11.545], [2.583, 2.333, 19.373], [3.832, 8.213, 21.488], [6.347, 1.215, 21.688], [5.231, 2.962, 21.979], [9.864, 10.058, 15.87], [1.001, 1.139, 19.037], [1.994, 5.553, 16.225], [6.689, 9.959, 23.494], [8.013, 9.734, 19.473], [6.358, 8.212, 21.676], [7.304, 3.223, 16.233], [7.826, 1.214, 23.071], [7.606, 3.162, 19.384], [5.243, 9.962, 21.972], [0.591, 5.63, 14.48], [3.869, 2.964, 23.46], [1.739, 8.414, 19.516], [9.07, 4.702, 21.483], [3.186, 4.175, 19.433], [1.436, 6.464, 23.496], [1.485, 4.623, 18.678], [3.877, 9.964, 23.444], [6.462, 1.171, 18.576], [1.099, 1.215, 21.688], [3.818, 1.224, 21.493], [1.336, 9.093, 15.883], [3.372, 7.422, 18.685], [2.575, 4.708, 23.078], [9.12, 2.963, 23.451], [2.669, 10.271, 19.131], [1.11, 8.212, 21.679], [0.553, 6.745, 19.835], [9.083, 8.213, 21.478], [8.322, 1.216, 19.44], [8.007, 5.027, 16.513], [4.422, 6.627, 16.344], [1.435, 9.958, 23.495], [1.087, 0.603, 16.986], [6.585, 4.994, 17.959], [7.528, 6.365, 15.192], [9.474, 1.078, 17.781], [4.034, 4.356, 17.613], [8.658, 2.422, 13.026], [10.206, 0.454, 16.823], [6.245, 8.448, 14.281], [10.78, 9.948, 19.88], [4.068, 4.504, 14.968], [7.94, 9.355, 15.343], [7.267, 4.335, 11.399], [3.211, 1.812, 15.573], [4.244, 9.203, 14.207], [3.165, 7.156, 11.873], [6.702, 10.003, 12.841]]}, "run_times": ["melt and quench of 2 cells with the learned potential PET-MAD, 64 runs (158 atoms): 3,214 to 6,331 s each on 4 vCPUs (AMD EPYC, Intel Xeon).", "r²SCAN relaxation, 126 runs (158 atoms): 135 to 856 s each on 16 vCPUs (AMD EPYC, Intel Xeon).", "HSE06 single point, 4 runs (158 atoms): 378 to 540 s each on 16 vCPUs (AMD EPYC)."]}